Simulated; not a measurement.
{"formula": "C6H6Br3N", "space_group": "P2_1/m", "property": "refractive index and optical absorption", "method": {"name": "r²SCAN+rVV10 by independent particles, moved to HSE06's gap, without excitons, local fields, phonons or spin–orbit coupling", "program": "dft", "known_error": "In our tests on three crystals of molecules or rare-gas atoms the refractive index was 6 to 9% too high, partly because their relaxed cells are denser than the measured ones."}, "notes": ["Local fields, which are strong in a molecule or a molecular ion, would lower the index most along its bonds, and can halve the birefringence.", "The onsets rest on HSE06's gap, which is too narrow in such crystals, and leave out excitons, which lower a real edge and so take back much of that error, or reverse it. In our two tests, that gap lay 0.3 and 0.4 eV above the measured edge of absorption.", "Coordinates of k are in the reciprocal axes of the conventional cell.", "The remaining notes are on the crystal's structure and ground state.", "In a crystal of molecules, the gap in r²SCAN+rVV10 was typically 35 to 45% narrower than by G₀W₀ in our tests."], "structure": {"cell": {"a": 8.303, "b": 6.491, "c": 8.462, "beta": 106.76}, "sites": [["C", "2e", 0.0025, 0.25, 0.4815], ["C", "2e", 0.065, 0.25, 0.6521], ["C", "2e", 0.1129, 0.25, 0.3854], ["C", "2e", 0.2377, 0.25, 0.7258], ["C", "2e", 0.2848, 0.25, 0.4617], ["C", "2e", 0.3497, 0.25, 0.6322], ["H", "2e", 0.0628, 0.25, 0.2522], ["H", "2e", 0.4346, 0.25, 0.9435], ["H", "2e", 0.484, 0.25, 0.6919], ["H", "2e", 0.868, 0.25, 0.422], ["H", "4f", 0.2653, 0.1181, 0.9529], ["N", "2e", 0.3026, 0.25, 0.9045], ["Br", "2e", 0.4371, 0.25, 0.3321], ["Br", "2e", 0.7054, 0.25, 0.0603], ["Br", "2e", 0.9184, 0.25, 0.787]], "relaxed_in": "r²SCAN+rVV10", "starting_structure": "a measured one from the Crystallography Open Database"}, "values": {"refractive_index_at_long_wavelengths": 1.83, "electronic_permittivity": 3.36, "refractive_index_at_589_nm": 1.88, "refractive_index_at_589_nm_by_polarisation": {"along b": 1.65, "at 51° from c": 1.86, "at 34° from a": 2.11}, "birefringence_at_long_wavelengths": 0.407, "birefringence_at_589_nm": 0.459, "abbe_number": 24, "onset_of_direct_absorption_at_1_per_μm_eV": 4.88, "onset_above_band_gap_eV": 0.37, "onset_of_direct_absorption_at_10_per_μm_eV": 5.0, "direct_absorption_at_589_nm_per_μm": 0, "efficiency_of_an_ideal_solar_cell_0.5_μm_thick_by_direct_absorption_percent": 0.0}, "ground_state": {"method": "r²SCAN+rVV10", "program": "dft", "energy_above_hull_meV_per_atom": 183, "magnetic_order": "none"}, "notes_on_the_results": {"notes": ["Every transition is moved up by 0.73 eV, which makes the least direct gap 4.52 eV, as in HSE06. That is also its band gap.", "The transition across r²SCAN+rVV10's least direct gap, at the zone-boundary point k = (0.5, 0, 0), is forbidden or nearly so: its Kane energy 2|p|²/m is under 0.01 eV. The first transition at that point whose mean Kane energy is 1 eV or more lies 0.50 eV higher.", "Direct absorption that is under 1 per μm, but can still matter in a thick piece, begins at the least direct gap of 4.52 eV.", "Some polarisation reaches 1 per μm at 4.64 eV, and at 5.01 eV all of them do, a spread of 0.37 eV. The first polarisation lies nearly perpendicular to the bc plane and the last along b, 90° apart.", "Up to 12 eV, the mean ε₂, smoothed by 0.1 eV, has peaks of 6.3 at 5.1 eV, 5.4 at 6.2 eV, 5.4 at 9.7 eV and 4.4 at 10.6 eV."]}, "run_times": {"this_property": ["HSE06 single point with band energies (32 atoms, 18 k-points, bands at 6 k-points): 13 s on 16 vCPUs (AMD EPYC).", "r²SCAN+rVV10 single point with independent-particle optics (32 atoms, 48 k-points, 150 bands, k·p interpolation between the k-points): 18 s on 16 vCPUs (AMD EPYC).", "r²SCAN+rVV10 single point with independent-particle optics (32 atoms, 48 k-points, 1 k-point for the optics, 55 empty bands): 23 s on 16 vCPUs (Intel Xeon).", "Together these used 14 vCPU-minutes."]}}